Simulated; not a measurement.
{"formula": "Ca3SiO", "space_group": "Imma", "property": "surface energy and band edges", "of": {"face": "(1 0 1)", "terminations": ["half a plane of Ca, with Ca2O2 at 0.17 Å beneath it as cut", "half a plane of Ca, with Ca2Si2 at 2.18 Å beneath it as cut"]}, "method": {"name": "r²SCAN on a slab", "program": "dft"}, "notes": ["The cut leaves half of one plane on each side, and a face that ends in a whole plane can have very different values.", "The cut breaks 14.7 Ca–Si (3.09 to 3.45 Å) and 6.8 Ca–O (2.36 Å) bonds per nm², besides 3.4 Ca–Si (3.57 Å) contacts, for the two new faces together.", "The slab's two sides differ, so its energy and stress are their means, and any pair of numbers is in the order of the terminations.", "The slab is bare and stoichiometric. A learned potential (PET-OMat) chose its cut.", "The remaining notes are on the crystal's structure and ground state.", "A measured crystal that otherwise matches it is reported with a distortion to a lower symmetry, which the calculated one lacks."], "caution": "Some of these results are doubtful; see the notes after them.", "structure": {"cell": {"a": 6.637, "b": 9.388, "c": 6.66}, "sites": [["Ca", "4e", 0, 0.25, 0.0368], ["Ca", "8g", 0.25, 0.5185, 0.25], ["Si", "4e", 0, 0.25, 0.5011], ["O", "4a", 0, 0, 0]], "relaxed_in": "r²SCAN", "starting_structure": "a calculated one from the Materials Project", "slab": {"atoms": 100, "thickness_A": 23.5, "surface_cell": {"a": 6.64, "b": 13.29, "gamma": 90.1}}}, "values": {"mean_surface_energy_J_per_m2": null, "ionisation_energy_eV": null, "electron_affinity_eV": null}, "ground_state": {"method": "r²SCAN", "program": "dft", "energy_above_hull_meV_per_atom": 0, "magnetic_order": "none"}, "notes_on_the_results": {"notes": ["As cut, the slab has an electric field inside, from a polar cut or from charge that passes between its sides, and it wasn't relaxed. Another termination of this face needn't have one. Such a field tilts a slab's levels, and makes its energy depend on its thickness. So its figures are unreliable, and none is given as a value.", "The remaining notes are on the crystal's structure and ground state.", "In r²SCAN, a gap as narrow as this crystal's is often half the real one, or less."], "on_the_method": {"known_error": "None applies, since it gives no value."}}, "run_times": {"this_property": ["The learned potential PET-OMat, first guess at the structure, which DFT may not use (10 atoms): 9 s on 4 vCPUs (AMD EPYC).", "The learned potential PET-OMat, screening and relaxations of candidate slabs, 4 runs (at most 128 atoms): from 64 s (1 face) to 4.8 min (12 faces) on 16 vCPUs, summing to 8.8 min.", "r²SCAN relaxation in a fixed cell, 6 runs (cell with vacuum): from 3.0 min (60 atoms, 12 k-points, 5 steps) to 13 min (60 atoms, 8 k-points, 15 steps) on 16 vCPUs, summing to 43 min.", "r²SCAN single point, 23 runs: from 9 s (20 atoms, 105 k-points) to 8.6 min (80 atoms, 45 k-points, cell with vacuum) on 16 vCPUs, summing to 35 min.", "r²SCAN single point, 4 runs: from 13 s (10 atoms, 165 k-points) to 19 s (10 atoms, 175 k-points) on 4 vCPUs, summing to 60 s.", "r²SCAN single point (100 atoms, 45 k-points, cell with vacuum): 7.4 min on 32 vCPUs (AMD EPYC).", "r²SCAN single point with band energies, 3 runs (15 k-points, cell with vacuum): from 1.8 min (60 atoms, bands at 17 k-points) to 6.5 min (80 atoms, bands at 17 k-points) on 16 vCPUs, summing to 12 min.", "r²SCAN single point with band energies, 2 runs (10 atoms, bands at 1 k-point): 7 s (4×4×4 k-mesh) and 9 s (108 k-points) on 4 vCPUs (Intel Xeon).", "HSE06 single point, 2 runs: 25 s (10 atoms, 4×4×4 k-mesh) and 12 min (40 atoms, 6 k-points, cell with vacuum) on 16 vCPUs (AMD EPYC).", "HSE06 single point, unfinished, 2 runs (60 atoms, 6 k-points, cell with vacuum): 5.0 h each on 16 vCPUs.", "Together these used 194 vCPU-hours.", "These runs were for 7 cuts of its faces together."]}}